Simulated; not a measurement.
{"material": "amorphous Ti₆₀Zr₄₀", "nominal_atomic_percent": {"Ti": 60.0, "Zr": 40.0}, "how_its_cells_were_made": "The learned potential PET-MAD-S 1.6 cooled 6 melts of about 100 atoms (starting temperature 1600 to 1800 K) at 14 to 130 K/ps, with its pressure corrected to DFT's, to 45% of their starting temperature, and then to 300 K in a few ps. VASP, in r²SCAN at one k-point, without spin, then relaxed each glass's atoms and volume at 0 K. So fast a quench leaves more disorder than a real glass has, and the composition may really crystallise or unmix.", "cell": "Number 2 of 4. One cell's values scatter about the glass's.", "atoms_in_the_cell": {"Ti": 60, "Zr": 40}, "structure": {"method": "A learned potential's quench, relaxed in r²SCAN by VASP.", "cubic_cell_side_angstrom": 12.535, "positions_angstrom": {"Ti": [[2.75, 9.52, 5.78], [2.2, 5.08, 7.42], [10.94, 1.55, 0.53], [9.35, 6.03, 7.18], [4.58, 4.73, 8.95], [10.93, 8.49, 7.34], [8.47, 1.21, 4.69], [10.38, 7.0, 4.85], [9.51, 3.6, 5.71], [2.53, 0.31, 8.56], [6.22, 2.96, 4.51], [10.68, 1.96, 10.35], [8.41, 2.28, 12.0], [3.29, 10.45, 0.85], [4.02, 2.36, 7.29], [11.56, 3.31, 7.61], [9.41, 1.56, 7.51], [5.58, 7.57, 9.21], [7.18, 10.49, 9.88], [3.35, 9.72, 8.57], [5.83, 11.35, 1.55], [4.07, 11.83, 6.37], [7.37, 7.93, 11.33], [8.27, 0.44, 9.56], [6.52, 0.37, 11.66], [11.72, 11.99, 11.03], [8.22, 0.7, 1.83], [3.93, 2.16, 10.11], [3.94, 7.18, 7.15], [2.84, 6.14, 1.46], [6.63, 1.63, 6.87], [3.7, 1.76, 4.59], [7.87, 9.83, 0.48], [4.45, 4.69, 5.84], [9.38, 3.87, 9.07], [9.04, 12.18, 11.98], [0.17, 8.5, 5.18], [2.86, 8.11, 12.12], [10.37, 2.62, 3.1], [1.17, 8.02, 7.65], [12.32, 0.82, 8.4], [6.66, 7.14, 6.46], [5.66, 9.58, 7.27], [0.19, 6.8, 2.65], [0.88, 1.67, 3.47], [6.02, 12.53, 4.56], [7.85, 3.32, 2.13], [8.39, 9.01, 5.46], [5.56, 1.49, 2.23], [11.36, 1.4, 5.6], [0.43, 6.5, 12.32], [6.77, 2.73, 9.62], [4.02, 0.22, 12.12], [9.65, 9.68, 10.92], [12.07, 5.97, 7.19], [1.5, 0.4, 5.98], [10.51, 10.76, 0.83], [1.37, 3.0, 5.99], [1.8, 2.98, 8.81], [4.99, 6.09, 11.59]], "Zr": [[0.29, 3.89, 1.19], [10.85, 0.01, 3.07], [2.01, 11.05, 10.86], [7.03, 4.43, 7.25], [12.48, 4.6, 10.16], [5.13, 4.44, 2.25], [5.0, 6.83, 4.1], [2.55, 4.12, 3.6], [0.79, 10.97, 3.91], [7.57, 5.59, 10.02], [10.83, 9.18, 3.09], [10.73, 10.97, 5.68], [5.3, 12.36, 9.02], [7.75, 11.58, 6.81], [12.02, 4.58, 4.58], [12.42, 8.91, 10.3], [10.2, 5.45, 2.35], [7.43, 5.72, 0.75], [0.85, 12.25, 1.05], [5.59, 3.15, 12.22], [2.56, 8.64, 2.93], [10.12, 4.45, 12.07], [0.7, 10.71, 7.63], [1.91, 6.5, 5.08], [2.59, 4.44, 11.62], [8.31, 8.59, 8.4], [2.48, 6.8, 9.74], [1.04, 1.67, 11.22], [0.39, 9.25, 0.72], [7.83, 5.33, 4.27], [2.85, 2.11, 1.29], [10.21, 7.62, 0.21], [10.53, 6.77, 9.74], [7.96, 7.93, 2.85], [5.29, 8.12, 1.28], [3.44, 11.95, 3.31], [5.03, 9.9, 11.33], [10.28, 11.18, 8.64], [5.44, 9.68, 4.19], [8.19, 10.89, 3.3]]}}, "density": {"method": "The volume that VASP's r²SCAN gave after the learned potential's quench.", "known_error": "Against 31 measured amorphous metals it was 3% high on average, and its root-mean-square error in a change was 9%.", "g_per_cm3": 5.5}, "resistivity": {"method": "Calculated by the Kubo–Greenwood formula, in r²SCAN without spin, by our plane-wave PAW DFT code, at 500 eV on a shifted 3×3×3 mesh. The formula's delta function is broadened to a half-width of 0.1 eV at 1/e of its height. The conductivity is averaged over the axes. The structure is VASP's relaxed one, with no thermal motion, so the temperature enters only by the Fermi function. Spin–orbit coupling, localisation beyond the cell, and a real sample's impurities, voids and surfaces are left out.", "known_error": "It narrowly missed our bar on 93 measured amorphous metals with under 40% of Mn, Fe and Co. It was about 10% low on average, and the root-mean-square error of the logarithm was 26% (32% among films), against 53% for one constant. By a split made afterwards, the 71 that are based on transition metals give 21% against 28%, with 83% of clearly different pairs in the right order, where our bar is 85%. All ten that measure over 300 µΩ cm came out at 0.4 to 0.7 of that. Only one of the 93 held nitrogen, and none was a boride or phosphide of an early transition metal.", "cautions": ["Some of these results are doubtful; see the notes after them."], "at_300_k_microohm_cm": 161.0, "at_other_broadenings_microohm_cm": {"0.05 eV": 165.0, "0.2 eV": 155.0, "0.4 eV": 150.0}, "notes_on_the_results": {"cautions": ["In this cell, Bragg reflections are stronger than in most of our glasses, and such partial order can lower the resistivity.", "In this cell, the program found no broadening at which the conductivity is level at 300 K.", "Among the checked alloys that were calculated at 100 to 200 µΩ cm, one constant did as well as this method (22%), so a small difference from another such alloy may not be real."]}}, "density_of_states": {"method": "Our sums over the same levels, in r²SCAN without spin, by our plane-wave PAW DFT code, each broadened by exp(−x²/s²) with s = 0.15 eV, and counting both spins.", "known_error": "It wasn't checked against measurements. A measured Sommerfeld coefficient is larger than the bare one, by the electrons' coupling to vibrations and spins.", "at_the_fermi_level_per_ev_and_atom": 1.3}, "run_times": ["r²SCAN ground state and Kubo–Greenwood sums in our DFT code (100 atoms): 410 s on 16 vCPUs (AMD EPYC)."]}